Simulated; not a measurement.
{"formula": "Ti2Ni2Ir2ZnAl", "space_group": "P-4m2", "property": "plasma frequency and Fermi velocity", "method": {"name": "r²SCAN", "program": "The DFT code and BoltzTraP2 26.3.1", "known_error": "In our tests on 28 metals, its plasma frequencies missed the measured ones by 13% in the median and were mostly too high, most of all in the magnets Fe and FeSn, at 1.7 and 2.6 times the measured."}, "notes": ["BoltzTraP2 interpolated the bands from 192 irreducible k-points. The sums over the Fermi surface are at 300 K, without spin–orbit coupling. The plasma frequency is Drude's, unscreened. All electrons are taken to have one mean free path λ, which isn't calculated. Correlations that make electrons heavier are left out."], "caution": "Some of these results are doubtful; see the notes after them.", "structure": {"cell": {"a": 3.962, "c": 6.818}, "sites": [["Ti", "1a", 0, 0, 0], ["Ti", "1c", 0.5, 0.5, 0.5], ["Ni", "2g", 0, 0.5, 0.2488], ["Ir", "2g", 0, 0.5, 0.7437], ["Zn", "1b", 0.5, 0.5, 0], ["Al", "1d", 0, 0, 0.5]], "relaxed_in": "r²SCAN", "starting_structure": "a calculated one from the Open Quantum Materials Database"}, "values": {"plasma_frequency_eV": 3.88, "rms_fermi_velocity_1e5_m_per_s": 4.06, "resistivity_times_mean_free_path_1e-16_ohm_m2": 14.0, "lowest_plasma_frequency_eV": 1.63, "highest_plasma_frequency_eV": 6.32, "resistivity_times_mean_free_path_along_best_axis_1e-16_ohm_m2": 5.46, "resistivity_times_mean_free_path_along_worst_axis_1e-16_ohm_m2": 64.2}, "ground_state": {"method": "r²SCAN", "program": "dft", "energy_above_hull_meV_per_atom": 11, "magnetic_order": "none"}, "notes_on_the_results": {"notes": ["The plasma frequency is 1.63 eV in the ab plane and 6.32 along c, with a root mean square of 3.88. On their own k-mesh, these sums have 0.47 states per eV and atom at the Fermi level.", "The resistivity times λ is 64.2 × 10⁻¹⁶ Ω m² in the ab plane and 5.46 along c, with a harmonic mean of 14.0.", "Its free electrons move almost only along one direction. Such a metal often opens a gap by a Peierls distortion, which needs a larger cell or less symmetry than the relaxation allows.", "The remaining notes are on the crystal's structure and ground state.", "The crystal's relaxation moved far from the starting structure."]}, "run_times": {"this_property": ["r²SCAN single point with band energies, 2 runs (8 atoms, 392 k-points): 18 s (bands at 84 k-points) and 26 s (bands at 192 k-points) on 4 vCPUs (AMD EPYC).", "r²SCAN single point with band energies (8 atoms, 392 k-points, bands at 320 k-points): 15 s on 16 vCPUs (AMD EPYC).", "BoltzTraP2, band interpolation and Boltzmann transport, 2 runs (8 atoms, 7 bands): 4 s (84 irreducible k-points) and 4 s (192 irreducible k-points) on 4 vCPUs (Intel Xeon).", "Together these used 7.5 vCPU-minutes."]}}